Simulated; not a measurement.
{"formula": "CuIr2O6", "space_group": "P321", "property": "relaxed structure and formation energy", "method": {"name": "r²SCAN", "program": "Our DFT code, and our DFT code for spin–orbit coupling, in r²SCAN's locally collinear form", "known_error": "On oxides and halides in our tests, it missed measured formation enthalpies by 0.07 eV per atom and volumes by 1% on average. Its competing phases and elements may have used any of our builds. Put on one zero, their energies agreed within 0.13 meV per atom in nine of ten, but about one magnetic run in fifty ended in another state."}, "notes": ["A learned potential took the relaxation's first steps, and DFT finished it. No distortion of lower symmetry was looked for, except any that an order of spins or orbitals brings, so the crystal may be unstable against one.", "The values with spin–orbit coupling rest on a further run, with no atom moved and the spins started along c. All the others leave it out. In our tests on six compounds, our DFT code and VASP differed by 0.01 eV per atom on average in the coupling's effect on the formation energy.", "The hull is built from a list of measured and predicted phases of these elements, in the same method. Most of those were relaxed by a learned potential and then loosely by DFT, which in a few left the potential's cell as it was.", "In our tests the cohesive energies of 22 transition metals missed by 0.4 eV per atom on average, and a compound carries its elements' errors in proportion.", "The states at the Fermi level are averaged over about 0.1 eV.", "A label such as Cu1 counts that element's sites, in the structure's order.", "The formation energy is relative to fcc Cu, fcc Ir and O₂ molecules.", "r²SCAN binds monovalent Cu in oxides too weakly against divalent Cu and the metal, by about 0.1 eV for each Cu atom in our test against measurement. So it makes Cu₂O unstable against CuO and Cu, though the real one is stable.", "Without a U, r²SCAN can turn an insulating oxide or halide with moments into a metal.", "The magnetic orders were compared without spin–orbit coupling, which is strong on Ir, and can change which is lowest.", "r²SCAN can give a metal moments that are too large, or that the real one lacks, and can choose the wrong order."], "caution": "Some of these results are doubtful; see the notes after them.", "structure": {"cell": {"a": 8.588, "c": 4.263}, "sites": [["Cu", "1a", 0, 0, 0], ["Cu", "2d", "1/3", "2/3", 0.4965], ["Ir", "3e", 0.3467, 0, 0], ["Ir", "3f", 0.6804, 0, 0.5], ["O", "6g", 0.1046, 0.2227, 0.2403], ["O", "6g", 0.1108, 0.5699, 0.2504], ["O", "6g", 0.2149, 0.4432, 0.7401]], "relaxed_in": "r²SCAN", "before_relaxation": {"source": "a calculated one from the Alexandria database", "space_group": "P321", "cell": {"a": 8.681, "c": 4.315}, "sites": [["Cu", "1a", 0, 0, 0], ["Cu", "2d", "1/3", "2/3", 0.4997], ["Ir", "3e", 0.3471, 0, 0], ["Ir", "3f", 0.6804, 0, 0.5], ["O", "6g", 0.105, 0.2241, 0.2419], ["O", "6g", 0.1092, 0.5662, 0.2534], ["O", "6g", 0.2192, 0.4433, 0.7467]]}}, "values": {"formation_energy_eV_per_atom": -0.774, "energy_above_hull_meV_per_atom": 66, "cohesive_energy_eV_per_atom": 4.68, "band_gap_eV": 0.0, "states_at_fermi_level_per_eV_per_atom": 0.59, "unenhanced_sommerfeld_coefficient_mJ_per_K2_per_mol_of_atoms": 1.38, "density_g_per_cm3": 9.95, "volume_Å3_per_atom": 10.08, "magnetic_order": "ferrimagnetic", "kind_of_order_is_decided_in_this_method": true, "net_moment_μB_per_formula_unit": 2.31, "formation_energy_with_spin_orbit_eV_per_atom": -0.798, "band_gap_with_spin_orbit_eV": 0.0, "states_at_fermi_level_with_spin_orbit_per_eV_per_atom": 0.61, "dimensions_of_bonding": 3, "is_polar": false, "nearest_neighbours_Å": {"Cu–O": 1.95, "Ir–O": 1.95}, "neighbours": {"Cu1 and Cu2": "6 O at 1.95 to 1.96 Å [CuO₆ octahedron, angles 83 to 95°]", "Ir1 and Ir2": "6 O at 1.95 to 1.99 Å [IrO₆ octahedron, angles 81 to 97°]", "O1, O2 and O3": "2 Ir at 1.95 to 1.99 Å and 1 Cu at 1.95 to 1.96 Å"}, "shortest_distances_of_other_pairs_Å": {"Cu–Ir": 2.92, "Ir–Ir": 3.57}, "lowest_mixture_of_other_formulas": [{"formula": "CuIrO4", "space_group": "I4_1md", "share_of_atoms": 0.667, "formation_energy_eV_per_atom": -0.75, "structure_is_from": "Alexandria"}, {"formula": "IrO2", "space_group": "P4_2/mnm", "share_of_atoms": 0.333, "formation_energy_eV_per_atom": -0.949, "structure_is_from": "the Materials Project"}], "energy_above_that_mixture_meV_per_atom": 42}, "notes_on_the_results": {"notes": ["Through its 6 O, each Cu shares edges with 3 Ir, and corners with 6 Ir. Through its 6 O, Ir1 shares an edge with 1 Cu, and corners with 4 Cu and 6 Ir (Ir–O–Ir 130 to 131°). Through its 6 O, Ir2 shares edges with 2 Cu, and corners with 2 Cu and 6 Ir (Ir–O–Ir 130 to 131°).", "The crystal lies 66 meV per atom above another structure of this formula, one built by analogy with a form of CuSb₂O₆, in space group P4_2/mnm. That structure has a formation energy of −0.840 eV per atom and 10.3 Å³ per atom, and is listed with 18 atoms in its primitive cell. On its own mesh of k-points, that structure's gap is zero in r²SCAN (a full calculation may find another magnetic order, and a gap that differs by about 1 eV).", "In its magnetic order, a distortion shifts atoms by up to 0.01 Å, which is averaged out in the structure that is given.", "With spin–orbit coupling, Ir's spin density can point many ways within each atom, and r²SCAN has no unique form for that. The run with it takes the locally collinear form, which follows the spin's direction at each point. The gap and Ir's spin can depend strongly on that choice, and on the code. The projected form, which is our DFT code's default and takes only the spin along one axis, tends to give narrower gaps, and the multicollinear form wider ones. None is known to be the most accurate. We haven't tested this form's energies or densities of states against another code."]}, "run_times": {"relaxation_and_ground_state": ["The learned potential PET-MAD, first guess at the structure, which DFT may not use (27 atoms): 16 s on 4 vCPUs (AMD EPYC).", "Our DFT code, r²SCAN single point, 31 runs (spin-polarised): from 9 s (27 atoms, 36 k-points) to 6.1 min (54 atoms, 4×4×4 k-mesh, light settings) on 16 vCPUs, summing to 31 min.", "Our DFT code, r²SCAN single point, 17 runs (27 atoms, 128 k-points, light settings): from 30 s to 10 min (spin-polarised) on 4 vCPUs, summing to 40 min.", "Our DFT code, r²SCAN single point, 3 runs (27 atoms, 128 k-points, spin-polarised, light settings): 4 to 6 s each on one H100 GPU, summing to 15 s.", "Our DFT code, r²SCAN single point (108 atoms, 144 k-points, spin-polarised): 7.2 min on 32 vCPUs (AMD EPYC).", "Our DFT code, r²SCAN relaxation, 7 runs (spin-polarised): from 39 s (27 atoms, 180 k-points, 5 steps) to 7.4 min (54 atoms, 288 k-points, 2 steps) on 16 vCPUs, summing to 21 min.", "Our DFT code, r²SCAN single point, 3 runs (spin-polarised, light settings): from 34 s (27 atoms, 128 k-points) to 7.3 min (108 atoms, 32 k-points) on one H100 GPU, summing to 8.5 min.", "Our DFT code, r²SCAN single point, 2 runs (27 atoms, 128 k-points, spin-polarised, light settings): 3.0 to 3.2 min each on 4 vCPUs.", "Our DFT code, r²SCAN single point, 10 runs (27 atoms, 128 k-points, spin-polarised, light settings): 3.2 to 7.2 min each on 32 vCPUs (AMD EPYC), summing to 46 min.", "Our DFT code, r²SCAN single point, 4 runs (27 atoms, 128 k-points, spin-polarised, light settings): 3.5 to 5.6 min each on 16 vCPUs, summing to 19 min.", "Our DFT code, r²SCAN single point, with its SCF unconverged, 5 runs (27 atoms, 128 k-points, spin-polarised, light settings): 11 to 23 min each on 4 vCPUs, summing to 78 min.", "Our DFT code, r²SCAN single point with band energies (27 atoms, 576 k-points, bands at 178 k-points, spin-polarised): 8.3 min on 16 vCPUs (Intel Xeon).", "Our DFT code, r²SCAN single point (27 atoms, 81 k-points, with the density of states on a finer mesh, spin-polarised): 2.0 min on 16 vCPUs (Intel Xeon).", "Our DFT code, r²SCAN+SOC single point (27 atoms, 81 k-points, with the density of states on a finer mesh): 6.1 min on 16 vCPUs (Intel Xeon).", "Together these used 60 vCPU-hours and 8.7 min of an H100."]}}